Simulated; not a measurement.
{"formula": "NiWO4", "space_group": "P2/c", "property": "the optical frequencies, with the atoms that move in each", "method": {"name": "lattice dynamics at Γ, starting from the crystal as relaxed in PBE", "program": "our DFT code", "run_in": "PBE", "as_run": ["Our DFT code calculated the vibrations at Γ by perturbation theory in PBE, for the relaxed crystal, in its magnetic order."], "in_general": "The harmonic frequencies at the zone centre of the primitive cell are calculated in the ground state's own method and magnetic order, for a metal or an insulator. They leave out the longitudinal shift, anharmonicity and the rest of the zone, so they can't show that a crystal is stable. Against 15 or more crystals' measurements, r²SCAN's and HSE06's highest frequency was typically 2 or 3% off, more if soft. Our DFT code gives the force constants, or VASP the forces on displaced atoms, from which our own scripts take them. The scripts impose the crystal's symmetry and the acoustic sum rule, and find the modes."}, "notes": ["Our DFT code calculated the vibrations at Γ by perturbation theory in PBE, for the relaxed crystal, in its magnetic order."], "values": {"lowest_optical_vibration_at_Γ_in_cm⁻¹": 92, "highest_vibration_at_Γ_without_the_longitudinal_shift_in_cm⁻¹": 815}, "structure": {"cell": {"a": 4.613, "b": 5.713, "c": 4.951, "beta": 90.04}, "sites": [["Ni", "2e", 0, 0.1544, 0.25], ["W", "2f", 0.5, 0.6783, 0.25], ["O", "4g", 0.2403, 0.1229, 0.5952], ["O", "4g", 0.2797, 0.3902, 0.0692]], "relaxed_in": "PBE", "starting_structure": "a measured one from the Crystallography Open Database"}, "notes_on_the_results": {"notes": ["Optical vibrations at Γ in cm⁻¹, each with the element that has the largest share of its kinetic energy: 92 (88% W), 141 (70% W), 161 (51% Ni), 172 (49% Ni), 192 (65% Ni), 203 (61% Ni), 210 (78% Ni), 214 (75% Ni), 215 (72% O), 249 (75% O), 270 (82% O), 275 (45% Ni), 292 (72% O), 302 (98% O), 312 (83% O), 318 (93% O), 331 (99% O), 347 (98% O), 361 (91% O), 403 (98% O), 423 (97% O), 423 (100% O), 460 (97% O), 475 (99% O), 514 (99% O), 521 (88% O), 622 (97% O), 634 (97% O), 658 (97% O), 683 (91% O), 716 (92% O), 799 (99% O), 815 (97% O). In a polar crystal these are the transverse frequencies.", "Each element's frequency in cm⁻¹, if one of its atoms moved in every primitive cell, all in step, with the other atoms held, as a root mean square over sites and directions: Ni 207, W 230 and O 486. The root mean square of all the frequencies at Γ, with the three acoustic ones as zero, is 416 cm⁻¹."]}, "run_times": {"this_calculation": ["Our DFT code, PBE DFPT Γ-point phonons with their ground state (24 atoms, 90 k-points, spin-polarised): 26 min on 16 vCPUs (AMD EPYC)."]}}